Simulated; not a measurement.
{"formula": "Ag3PdF6", "space_group": "Fmmm", "property": "effective masses", "method": {"name": "r²SCAN without spin–orbit coupling or phonons, as the bare bands' conductivity masses, averaged over each edge's carriers at 300 K", "program": "The DFT code and BoltzTraP2 26.3.1", "known_error": "We have no test on magnets or on bands as narrow as its holes', whose masses depend strongly on the functional, and whose real carriers often hop as small polarons."}, "notes": ["A carrier's mass is the harmonic mean over directions.", "The distance to the next band is the least at one k-point, among the states within 0.1 eV of the edge.", "The moments are held in their order, which a real crystal may have lost at 300 K. Another order, even of nearly the same energy, can halve or double a heavy mass.", "The remaining notes are on the crystal's structure and ground state.", "r²SCAN can choose the wrong magnetic order, or give one to a crystal that really has none."], "caution": "Some of these results are doubtful; see the notes after them.", "structure": {"cell": {"a": 6.893, "b": 8.18, "c": 10.862}, "sites": [["Ag", "4a", 0, 0, 0], ["Ag", "8f", 0.25, 0.25, 0.25], ["Pd", "4b", 0, 0, 0.5], ["F", "8h", 0, 0.263, 0], ["F", "16n", 0.2181, 0, 0.3655]], "relaxed_in": "r²SCAN", "starting_structure": "a calculated one from the Alexandria database"}, "values": {"electron_mass_mₑ": 1.2, "electron_masses_by_direction_mₑ": {"along b": 0.47, "along c": 3.5, "along a": 6.2}, "electron_density_of_states_mass_mₑ": 2.9, "effective_density_of_conduction_states_at_300_K_per_cm3": 1.2e+20, "distance_to_the_next_conduction_band_of_its_spin_eV": 0.7, "hole_mass_mₑ": 6.8, "hole_masses_by_direction_mₑ": {"along a": 3.3, "along c": 13, "along b": 15}, "hole_density_of_states_mass_mₑ": 7.4, "effective_density_of_valence_states_at_300_K_per_cm3": 5e+20, "distance_to_the_next_valence_band_of_its_spin_eV": 0.04}, "ground_state": {"method": "r²SCAN", "program": "dft", "energy_above_hull_meV_per_atom": 66, "magnetic_order": "antiferromagnetic"}, "notes_on_the_results": {"notes": ["The gap of these bands, 0.73 eV, is well under HSE06's, 1.76, so their edges may be other states than the real ones, or have other shapes.", "The magnetic cell is twice as large as the crystal's primitive cell. That folds the bands, so the next band can be the same one, brought from another wavevector.", "The remaining notes are on the crystal's structure and ground state.", "Another structure of this formula, one from Alexandria in space group P2_1/c, lies 59 meV per atom below the crystal.", "Without a U, the gap in r²SCAN of a compound with moments on an open d shell can be several times too narrow."]}, "run_times": {"this_property": ["r²SCAN single point with band energies, 7 runs (20 atoms, 144 k-points, spin-polarised): from 16 s (bands at 1 k-point) to 64 s (bands at 205 k-points) on 16 vCPUs (AMD EPYC), summing to 5.2 min.", "BoltzTraP2, band interpolation and Boltzmann transport (20 atoms, 8 bands, 733 irreducible k-points): 23 s on 4 vCPUs (AMD EPYC).", "Together these used 84 vCPU-minutes."]}}